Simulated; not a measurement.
{"formula": "LiBa2AgH6", "space_group": "Fm-3m", "property": "relaxed structure and formation energy", "method": {"name": "r²SCAN", "program": "dft", "known_error": "On compounds other than oxides and halides in our tests, it missed measured formation enthalpies by 0.06 eV per atom and volumes by 1.6% on average. Its competing phases and elements may have used any of our builds. Put on one zero, their energies agreed within 0.13 meV per atom in nine of ten, but about one magnetic run in fifty ended in another state."}, "notes": ["A learned potential took the relaxation's first steps, and DFT finished it. No distortion of lower symmetry was looked for, except any that an order of spins or orbitals brings, so the crystal may be unstable against one.", "The hull is built from a list of measured and predicted phases of these elements, in the same method. Most of those were relaxed by a learned potential and then loosely by DFT, which in a few left the potential's cell as it was.", "In our tests the cohesive energies of 22 transition metals missed by 0.4 eV per atom on average, and a compound carries its elements' errors in proportion.", "The formation energy leaves out zero-point energy, which matters with so much hydrogen.", "The formation energy is relative to bcc Li, bcc Ba, fcc Ag and H₂ molecules.", "Our list of phases has no other structure of this formula, so none was compared.", "The gap in r²SCAN is typically 20 to 30% too narrow, by our tests."], "structure": {"cell": {"a": 8.138}, "sites": [["Li", "4a", 0, 0, 0], ["Ba", "8c", 0.25, 0.25, 0.25], ["Ag", "4b", 0.5, 0.5, 0.5], ["H", "24e", 0.2477, 0, 0]], "relaxed_in": "r²SCAN", "before_relaxation": {"source": "a calculated one from the Alexandria database", "space_group": "Fm-3m", "cell": {"a": 8.143}, "sites": [["Li", "4a", 0, 0, 0], ["Ba", "8c", 0.25, 0.25, 0.25], ["Ag", "4b", 0.5, 0.5, 0.5], ["H", "24e", 0.2471, 0, 0]]}}, "values": {"formation_energy_eV_per_atom": -0.469, "energy_above_hull_meV_per_atom": 36, "cohesive_energy_eV_per_atom": 2.72, "band_gap_eV": 1.58, "gap_is_direct": true, "least_direct_gap_eV": 1.58, "density_g_per_cm3": 4.87, "volume_Å3_per_atom": 13.47, "magnetic_order": "none", "dimensions_of_bonding": 3, "is_polar": false, "nearest_neighbours_Å": {"Li–H": 2.02, "Ag–H": 2.05, "Ba–H": 2.88}, "neighbours": {"Li": "6 H at 2.02 Å [LiH₆ octahedron]", "Ba": "12 H at 2.88 Å [BaH₁₂ cuboctahedron]", "Ag": "6 H at 2.05 Å [AgH₆ octahedron]", "H": "1 Li at 2.02 Å, 1 Ag at 2.05 Å and 4 Ba at 2.88 Å"}, "shortest_distances_of_other_pairs_Å": {"Li–Ba": 3.52, "Ba–Ag": 3.52}, "lowest_mixture_of_other_formulas": [{"formula": "LiBaH3", "space_group": "Pm-3m", "share_of_atoms": 0.5, "formation_energy_eV_per_atom": -0.627, "structure_is_from": "the Materials Project"}, {"formula": "BaH2", "space_group": "Pnma", "share_of_atoms": 0.3, "formation_energy_eV_per_atom": -0.637, "structure_is_from": "the Materials Project"}, {"formula": "Ag", "share_of_atoms": 0.1}, {"formula": "H2", "share_of_atoms": 0.1}], "energy_above_that_mixture_meV_per_atom": 36}, "notes_on_the_results": {"notes": ["Through its 6 H, Li shares faces with 8 Ba, and corners with 6 Ag. Through its 12 H, Ba shares faces with 4 Li, 6 Ba and 4 Ag, and corners with 12 Ba. Through its 6 H, Ag shares faces with 8 Ba, and corners with 6 Li.", "No moments survive from a start with parallel spins.", "The band gap is direct, at X."]}, "run_times": {"relaxation_and_ground_state": ["The learned potential PET-MAD, first guess at the structure, which DFT may not use (10 atoms): 15 s on 4 vCPUs (AMD EPYC).", "r²SCAN single point, 2 runs (10 atoms): 7 s (4×4×4 k-mesh, spin-polarised) and 9 s (7×7×7 k-mesh) on 4 vCPUs (Intel Xeon).", "r²SCAN relaxation (10 atoms, 4×4×4 k-mesh, 5 steps): 11 s on 4 vCPUs (Intel Xeon).", "r²SCAN single point with band energies, 2 runs (10 atoms, 4×4×4 k-mesh): 7 s (bands at 9 k-points) and 13 s (bands at 34 k-points) on 4 vCPUs (Intel Xeon).", "Together these used 4.1 vCPU-minutes."]}}